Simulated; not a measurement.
{"formula": "Ba3MgSi2O8", "space_group": "P-3", "property": "refractive index and optical absorption", "method": {"name": "r²SCAN by independent particles, moved to HSE06's gap, without excitons, local fields, phonons or spin–orbit coupling", "program": "dft", "known_error": "In our tests on 54 crystals with direct gaps over 1.2 eV, it missed the refractive index measured below the gap by 3% on average, while Abbe numbers were about a quarter too high, and absorption near the edge was often only half the measured."}, "notes": ["The onsets share the error of HSE06's gap. In our tests on 19 crystals other than halides to which it gave over 6 eV, HSE06 missed the measured gap, mostly an edge of absorption, by 0.65 eV on average, and was usually too narrow.", "The remaining notes are on the crystal's structure and ground state.", "The gap in r²SCAN is typically 20 to 30% too narrow, by our tests."], "values": {"refractive_index_at_long_wavelengths": 1.78, "electronic_permittivity": 3.16, "refractive_index_at_589_nm": 1.8, "refractive_index_at_589_nm_by_polarisation": {"across c": 1.79, "along c": 1.81}, "birefringence_at_long_wavelengths": 0.013, "birefringence_at_589_nm": 0.014, "abbe_number": 59, "onset_of_direct_absorption_at_1_per_μm_eV": 6.82, "onset_above_band_gap_eV": 0.21, "onset_of_direct_absorption_at_10_per_μm_eV": 7.28, "direct_absorption_at_589_nm_per_μm": 0, "efficiency_of_an_ideal_solar_cell_0.5_μm_thick_by_direct_absorption_percent": 0.0}, "structure": {"cell": {"a": 9.727, "c": 7.284}, "sites": [["Ba", "1a", 0, 0, 0], ["Ba", "2d", "1/3", "2/3", 0.0085], ["Ba", "6g", 0.0021, 0.3341, 0.6811], ["Mg", "1b", 0, 0, 0.5], ["Mg", "2d", "1/3", "2/3", 0.5178], ["Si", "6g", 0.0093, 0.3379, 0.2427], ["O", "6g", 0.0013, 0.8254, 0.6756], ["O", "6g", 0.0514, 0.3572, 0.0275], ["O", "6g", 0.1562, 0.6656, 0.701], ["O", "6g", 0.1558, 0.4903, 0.3513]], "relaxed_in": "r²SCAN", "starting_structure": "a calculated one from the Materials Project"}, "ground_state": {"method": "r²SCAN", "program": "dft", "energy_above_hull_meV_per_atom": 3, "magnetic_order": "none"}, "notes_on_the_results": {"notes": ["Every transition is moved up by 1.02 eV, which makes the least direct gap 6.61 eV, as in HSE06. That is also its band gap.", "The transition across r²SCAN's least direct gap, at Γ, is forbidden or nearly so: its Kane energy 2|p|²/m is under 0.01 eV. The first transition at that point whose mean Kane energy is 1 eV or more lies 0.63 eV higher.", "Some polarisation reaches 1 per μm at 6.80 eV, and at 6.92 eV all of them do, a spread of 0.12 eV. By axis, it is first reached at 6.92 eV across c and 6.80 eV along c.", "Up to 14 eV, the mean ε₂, smoothed, has a peak of 4.9 at 9.7 eV."]}, "run_times": {"this_property": ["HSE06 single point (42 atoms, 9 k-points): 22 s on 16 vCPUs (AMD EPYC).", "r²SCAN single point with independent-particle optics, 2 runs (42 atoms, 36 k-points): 19 s (1 k-point for the optics, 132 empty bands) and 20 min (181 empty bands) on 16 vCPUs (AMD EPYC).", "Together these used 5.4 vCPU-hours."]}}